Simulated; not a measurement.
{"formula": "RbMnBr3", "space_group": "P6_3/mmc", "property": "electric field gradients and quadrupole couplings", "method": {"name": "r²SCAN+U+rVV10 (U = 1.7 eV on Mn)", "program": "dft", "known_error": "In our tests on 74 crystals, none a known magnet or with a U, 83 quadrupole couplings lay typically 10% from the measured ones, but small ones can be far off, and in four salts with nearly degenerate d orbitals Fe's Mössbauer splittings were mostly 1.6 to 3 times too large."}, "notes": ["The gradients are for atoms at rest. Vzz is the tensor's principal value of largest size. A coupling is the size of eQVzz/h, for the isotope's tabulated quadrupole moment Q (Stone, IAEA, INDC(NDS)-0833, 2021).", "The gradients are those of the magnetic state, whose order, uneven filling of the orbitals or slight distortion can give a site a gradient or an asymmetry that the structure's symmetry forbids. Where it makes a site's atoms differ, the largest is given. An NQR line leaves out the hyperfine field of that order, which would split it.", "The remaining notes are on the crystal's structure and ground state.", "In our tests on five chlorides and bromides, the gap in r²SCAN with a U was up to 1.5 eV too narrow.", "r²SCAN+U+rVV10 can choose the wrong magnetic order, or give one to a crystal that really has none."], "structure": {"cell": {"a": 7.427, "c": 6.399}, "sites": [["Rb", "2c", "1/3", "2/3", 0.25], ["Mn", "2a", 0, 0, 0], ["Br", "6h", 0.8331, 0.6662, 0.25]], "relaxed_in": "r²SCAN+U+rVV10 (U = 1.7 eV on Mn)", "starting_structure": "a calculated one from the Materials Project"}, "values": {"sites": {"Rb": {"Vzz_1e21_V_per_m2": 1.37, "asymmetry": 0.0, "isotope": "87Rb", "quadrupole_coupling_size_MHz": 4.41, "highest_NQR_line_MHz": 2.2}, "Mn": {"Vzz_1e21_V_per_m2": -0.28, "asymmetry": 0.03, "isotope": "55Mn", "quadrupole_coupling_size_MHz": 2.21, "highest_NQR_line_MHz": 0.662}, "Br": {"Vzz_1e21_V_per_m2": -11.3, "asymmetry": 0.55, "Vzz_axis": "at right angles to c", "isotope": "79Br", "quadrupole_coupling_size_MHz": 84.3, "highest_NQR_line_MHz": 44.3}}}, "ground_state": {"method": "r²SCAN+U+rVV10", "program": "dft", "energy_above_hull_meV_per_atom": 0, "magnetic_order": "antiferromagnetic"}, "notes_on_the_results": {"notes": ["By Löwdin's projections, Br's p orbital along the axis of Vzz holds 1.94 electrons, and the two across it 1.85 each on average. These counts move charge from anions to cations, so they compare only between sites with like neighbours, and to about 0.03 electron. In our tests an imbalance of under 0.2 electron followed the gradient poorly."]}, "run_times": {"this_property": ["r²SCAN+U+rVV10 single point with electric field gradients (20 atoms, 64 k-points, spin-polarised): 25 s on 16 vCPUs (AMD EPYC).", "r²SCAN+U+rVV10 single point (20 atoms, 64 k-points, spin-polarised): 34 s on 16 vCPUs (AMD EPYC).", "Together these used 16 vCPU-minutes."]}}